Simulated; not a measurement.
{"formula": "Ni4AlAs3", "space_group": "P-6m2", "property": "plasma frequency and Fermi velocity", "method": {"name": "r²SCAN", "program": "The DFT code and BoltzTraP2 26.3.1", "known_error": "In our tests on 28 metals, its plasma frequencies missed the measured ones by 13% in the median and were mostly too high, most of all in the magnets Fe and FeSn, at 1.7 and 2.6 times the measured."}, "notes": ["BoltzTraP2 interpolated the bands from 148 irreducible k-points. The sums over the Fermi surface are at 300 K, without spin–orbit coupling. The plasma frequency is Drude's, unscreened. All electrons are taken to have one mean free path λ, which isn't calculated. Correlations that make electrons heavier are left out."], "values": {"plasma_frequency_eV": 5.38, "rms_fermi_velocity_1e5_m_per_s": 4.94, "resistivity_times_mean_free_path_1e-16_ohm_m2": 9.41, "lowest_plasma_frequency_eV": 3.66, "highest_plasma_frequency_eV": 6.06, "resistivity_times_mean_free_path_along_best_axis_1e-16_ohm_m2": 7.4, "resistivity_times_mean_free_path_along_worst_axis_1e-16_ohm_m2": 20.7}, "structure": {"cell": {"a": 3.623, "c": 9.796}, "sites": [["Ni", "2g", 0, 0, 0.1267], ["Ni", "2g", 0, 0, 0.3744], ["Al", "1c", "1/3", "2/3", 0], ["As", "1d", "1/3", "2/3", 0.5], ["As", "2i", "2/3", "1/3", 0.2378]], "relaxed_in": "r²SCAN", "starting_structure": "a calculated one from the Materials Project"}, "ground_state": {"method": "r²SCAN", "program": "dft", "energy_above_hull_meV_per_atom": 68, "magnetic_order": "none"}, "notes_on_the_results": {"notes": ["The plasma frequency is 6.06 eV in the ab plane and 3.66 along c, with a root mean square of 5.38. On their own k-mesh, these sums have 0.63 states per eV and atom at the Fermi level.", "The resistivity times λ is 7.40 × 10⁻¹⁶ Ω m² in the ab plane and 20.7 along c, with a harmonic mean of 9.41."]}, "run_times": {"this_property": ["r²SCAN single point with band energies, 2 runs (8 atoms, 484 k-points): 20 s (bands at 63 k-points) and 28 s (bands at 148 k-points) on 4 vCPUs (Intel Xeon).", "r²SCAN single point with band energies (8 atoms, 484 k-points, bands at 320 k-points): 14 s on 16 vCPUs (AMD EPYC).", "BoltzTraP2, band interpolation and Boltzmann transport, 2 runs (8 atoms, 8 bands): 9 s (63 irreducible k-points) and 9 s (148 irreducible k-points) on 4 vCPUs (AMD EPYC).", "Together these used 8.1 vCPU-minutes."]}}